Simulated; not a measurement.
{"formula": "Ta2O5", "space_group": "Cmcm", "property": "band gap", "method": {"name": "HSE06, without phonons or spin–orbit coupling, but for the values that name the coupling", "program": "dft"}, "notes": ["The change that spin–orbit coupling makes to the gap is from HSE06 made self-consistent with it.", "Coordinates of k are in the reciprocal axes of the conventional cell."], "caution": "The crystal's structure or ground state is in some doubt; see the notes after the results.", "structure": {"cell": {"a": 3.805, "b": 10.021, "c": 10.308}, "sites": [["Ta", "8f", 0, 0.1319, 0.0731], ["O", "4c", 0, 0.1904, 0.25], ["O", "8f", 0, 0.0465, 0.6108], ["O", "8f", 0, 0.3206, 0.5438]], "relaxed_in": "r²SCAN", "starting_structure": "a calculated one from the Alexandria database"}, "values": {"band_gap_eV": 4.67, "gap_type": "indirect", "valence_top_at": "Γ", "conduction_bottom_at": "zone-boundary point k = (0, 1, 0)", "least_direct_gap_eV": 4.82, "least_direct_gap_at": "Γ", "band_gap_with_spin_orbit_eV": 4.67, "least_direct_gap_with_spin_orbit_eV": 4.81}, "measured": ["Measured on Ta2O5 (phase not stated): band gap 4.2 eV (300 K).", "Measured on Ta2O5 (Amm2): band gap 4.0 eV (powder, diffuse reflectance)."], "ground_state": {"method": "r²SCAN", "program": "dft", "energy_above_hull_meV_per_atom": 79, "band_gap_eV": 3.64, "band_gap_with_spin_orbit_eV": 3.63, "magnetic_order": "none"}, "notes_on_the_results": {"notes": ["The remaining notes are on the crystal's structure and ground state.", "The crystal lies 79 meV per atom above another structure of this formula, one built by analogy with a form of Nb₂O₅, in space group C2/c.", "Another structure of this formula, one from the Materials Project in space group C2/m, lies 65 meV per atom below the crystal."], "on_the_method": {"known_error": "In our tests on 35 oxides of early transition metals to which it gave over 4 eV, HSE06's gap was always wider than the measured one, mostly an edge of absorption, by 1.0 eV on average."}}, "run_times": {"this_property": ["HSE06 single point with band energies (14 atoms, 24 k-points, bands at 4 k-points): 12 s on 16 vCPUs (AMD EPYC).", "HSE06 single point (14 atoms, 24 k-points): 10 s on 16 vCPUs (AMD EPYC).", "HSE06+SOC single point (14 atoms, 24 k-points): 51 s on 16 vCPUs (AMD EPYC).", "Together these used 19 vCPU-minutes."]}}